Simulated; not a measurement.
{"series": "A molecule breaks one of a surface atom's bonds (the etchant: HF; the proton's relay: none; the surface: β-Si₃N₄(0001) with 6.0 F and 6.0 NH per nm²; the site: 1; the atom's end groups: F; the atom's bonds to the solid: 3; the kind of bond: one to the solid)", "what_changes": "the bond", "about": "These values are gathered from the members' own records, and the series may have further members that aren't given here. A pair of members is compared in the methods that have both. The methods disagree on it if two put it in opposite orders, each by more than any stated margin, and it's otherwise too close to tell if one is within that margin. Signs are counted likewise. A percentage is null where the mean size is within the margin. Agreement between methods doesn't show that they're right.", "quantities": [{"quantity": "the barrier from the lowest earlier minimum on the surface to the saddle, in eV", "methods_and_checks": ["Plane-wave PAW DFT on slabs in VASP 6.6.1, with no zero-point terms. A learned potential proposed the structures, r²SCAN+rVV10 converged them, and any other method is a single point on those. Where 17 saddles from the same search were set against experiments, mostly for small molecules on silicon and metals, r²SCAN+rVV10's energy from the gas was off by 0.38 eV on average (70% of their mean size), and too low in 16. Against seven measured activation energies of eliminations from silanes, halodisilanes and germanes in the gas, r²SCAN+rVV10 with zero-point terms was off by 0.18 eV on average (8%), and missed our mark on the changes between like reactions (0.28 eV off, or about 100% of their mean size). On those molecules ωB97M-V (7%) and CCSD(T) (5%) met our marks. The highest step of one atom's removal didn't predict the measured activation energies of eight whole etches of Si and SiO₂, and missed our mark. Three of those, all by halogens or their atoms, had a stage for which no path to a stable product was found, and the other five were off by 0.8 eV on average (about 80%). These checks, and any counts of repeated searches, are from calculations in our DFT code, another code. The quickest 26 of 28 steps that were searched afresh in both codes had the same sort of outcome, though in one a search found only a part of the path. Their r²SCAN+rVV10 barriers and other energies differed by a mean 0.018 eV (under 2%), and by at most 0.05 eV but for two reaction energies (0.13 and 0.28 eV), whose searches probably found different products. The other 2 weren't compared. RPBE has no dispersion term, so can put a state that dispersion binds, as it does a large adsorbed molecule, far too high. The methods' agreement is therefore also counted without it. A value “on a cluster” is a hybrid's on the slab, corrected to the named method on a cluster that is cut from it, and so isn't independent of that hybrid's."], "members": [{"member": "to *N (a back bond)", "note": "Its own record lists a doubt.", "r²SCAN+rVV10": 1.24, "HSE06-D3(BJ)": 1.35, "rev-vdW-DF2": 1.19, "RPBE": 1.37}, {"member": "to *NH (a back bond)", "note": "Its own record lists a doubt. The bond may stay as a dative one, so this is an addition across it.", "r²SCAN+rVV10": 1.25, "HSE06-D3(BJ)": 1.37, "rev-vdW-DF2": 1.2, "RPBE": 1.5}], "agreement": {"margin": 0.03, "all methods but RPBE": {"on_each_member's_sign": {"agree": 2, "disagree": 0}, "on_each_pair's_order": {"agree": 0, "disagree": 0, "too_close_to_tell": 1}}, "all methods": {"on_each_member's_sign": {"agree": 2, "disagree": 0}, "on_each_pair's_order": {"agree": 0, "disagree": 0, "too_close_to_tell": 1}}, "HSE06-D3(BJ) against r²SCAN+rVV10": {"on_each_member's_sign": {"agree": 2, "disagree": 0}, "on_each_pair's_order": {"agree": 0, "disagree": 0, "too_close_to_tell": 1}, "mean_difference": 0.115, "mean_absolute_difference_as_percent_of_the_mean_size": 9.2, "mean_absolute_difference_in_changes_between_members_as_percent_of_their_mean_size": null}, "rev-vdW-DF2 against r²SCAN+rVV10": {"on_each_member's_sign": {"agree": 2, "disagree": 0}, "on_each_pair's_order": {"agree": 0, "disagree": 0, "too_close_to_tell": 1}, "mean_difference": -0.05, "mean_absolute_difference_as_percent_of_the_mean_size": 4.0, "mean_absolute_difference_in_changes_between_members_as_percent_of_their_mean_size": null}, "RPBE against r²SCAN+rVV10": {"on_each_member's_sign": {"agree": 2, "disagree": 0}, "on_each_pair's_order": {"agree": 0, "disagree": 0, "too_close_to_tell": 1}, "mean_difference": 0.19, "mean_absolute_difference_as_percent_of_the_mean_size": 15.3, "mean_absolute_difference_in_changes_between_members_as_percent_of_their_mean_size": null}}}, {"quantity": "the largest rise on the whole way from the reactants to the products, any desorption included, in eV", "methods_and_checks": ["Plane-wave PAW DFT on slabs in VASP 6.6.1, with no zero-point terms. A learned potential proposed the structures, r²SCAN+rVV10 converged them, and any other method is a single point on those. Where 17 saddles from the same search were set against experiments, mostly for small molecules on silicon and metals, r²SCAN+rVV10's energy from the gas was off by 0.38 eV on average (70% of their mean size), and too low in 16. Against seven measured activation energies of eliminations from silanes, halodisilanes and germanes in the gas, r²SCAN+rVV10 with zero-point terms was off by 0.18 eV on average (8%), and missed our mark on the changes between like reactions (0.28 eV off, or about 100% of their mean size). On those molecules ωB97M-V (7%) and CCSD(T) (5%) met our marks. The highest step of one atom's removal didn't predict the measured activation energies of eight whole etches of Si and SiO₂, and missed our mark. Three of those, all by halogens or their atoms, had a stage for which no path to a stable product was found, and the other five were off by 0.8 eV on average (about 80%). These checks, and any counts of repeated searches, are from calculations in our DFT code, another code. The quickest 26 of 28 steps that were searched afresh in both codes had the same sort of outcome, though in one a search found only a part of the path. Their r²SCAN+rVV10 barriers and other energies differed by a mean 0.018 eV (under 2%), and by at most 0.05 eV but for two reaction energies (0.13 and 0.28 eV), whose searches probably found different products. The other 2 weren't compared. RPBE has no dispersion term, so can put a state that dispersion binds, as it does a large adsorbed molecule, far too high. The methods' agreement is therefore also counted without it. A value “on a cluster” is a hybrid's on the slab, corrected to the named method on a cluster that is cut from it, and so isn't independent of that hybrid's."], "members": [{"member": "to *N (a back bond)", "note": "Its own record lists a doubt.", "r²SCAN+rVV10": 1.24, "HSE06-D3(BJ)": 1.35, "rev-vdW-DF2": 1.19, "RPBE": 1.37}, {"member": "to *NH (a back bond)", "note": "Its own record lists a doubt. The bond may stay as a dative one, so this is an addition across it.", "r²SCAN+rVV10": 1.25, "HSE06-D3(BJ)": 1.37, "rev-vdW-DF2": 1.2, "RPBE": 1.5}], "agreement": {"margin": 0.03, "all methods but RPBE": {"on_each_member's_sign": {"agree": 2, "disagree": 0}, "on_each_pair's_order": {"agree": 0, "disagree": 0, "too_close_to_tell": 1}}, "all methods": {"on_each_member's_sign": {"agree": 2, "disagree": 0}, "on_each_pair's_order": {"agree": 0, "disagree": 0, "too_close_to_tell": 1}}, "HSE06-D3(BJ) against r²SCAN+rVV10": {"on_each_member's_sign": {"agree": 2, "disagree": 0}, "on_each_pair's_order": {"agree": 0, "disagree": 0, "too_close_to_tell": 1}, "mean_difference": 0.115, "mean_absolute_difference_as_percent_of_the_mean_size": 9.2, "mean_absolute_difference_in_changes_between_members_as_percent_of_their_mean_size": null}, "rev-vdW-DF2 against r²SCAN+rVV10": {"on_each_member's_sign": {"agree": 2, "disagree": 0}, "on_each_pair's_order": {"agree": 0, "disagree": 0, "too_close_to_tell": 1}, "mean_difference": -0.05, "mean_absolute_difference_as_percent_of_the_mean_size": 4.0, "mean_absolute_difference_in_changes_between_members_as_percent_of_their_mean_size": null}, "RPBE against r²SCAN+rVV10": {"on_each_member's_sign": {"agree": 2, "disagree": 0}, "on_each_pair's_order": {"agree": 0, "disagree": 0, "too_close_to_tell": 1}, "mean_difference": 0.19, "mean_absolute_difference_as_percent_of_the_mean_size": 15.3, "mean_absolute_difference_in_changes_between_members_as_percent_of_their_mean_size": null}}}, {"quantity": "the saddle's energy from the gas, in eV", "methods_and_checks": ["Plane-wave PAW DFT on slabs in VASP 6.6.1, with no zero-point terms. A learned potential proposed the structures, r²SCAN+rVV10 converged them, and any other method is a single point on those. Where 17 saddles from the same search were set against experiments, mostly for small molecules on silicon and metals, r²SCAN+rVV10's energy from the gas was off by 0.38 eV on average (70% of their mean size), and too low in 16. Against seven measured activation energies of eliminations from silanes, halodisilanes and germanes in the gas, r²SCAN+rVV10 with zero-point terms was off by 0.18 eV on average (8%), and missed our mark on the changes between like reactions (0.28 eV off, or about 100% of their mean size). On those molecules ωB97M-V (7%) and CCSD(T) (5%) met our marks. The highest step of one atom's removal didn't predict the measured activation energies of eight whole etches of Si and SiO₂, and missed our mark. Three of those, all by halogens or their atoms, had a stage for which no path to a stable product was found, and the other five were off by 0.8 eV on average (about 80%). These checks, and any counts of repeated searches, are from calculations in our DFT code, another code. The quickest 26 of 28 steps that were searched afresh in both codes had the same sort of outcome, though in one a search found only a part of the path. Their r²SCAN+rVV10 barriers and other energies differed by a mean 0.018 eV (under 2%), and by at most 0.05 eV but for two reaction energies (0.13 and 0.28 eV), whose searches probably found different products. The other 2 weren't compared. RPBE has no dispersion term, so can put a state that dispersion binds, as it does a large adsorbed molecule, far too high. The methods' agreement is therefore also counted without it. A value “on a cluster” is a hybrid's on the slab, corrected to the named method on a cluster that is cut from it, and so isn't independent of that hybrid's."], "members": [{"member": "to *N (a back bond)", "note": "Its own record lists a doubt.", "r²SCAN+rVV10": 0.84, "CCSD(T) on a cluster": 1.16, "HSE06-D3(BJ)": 1.03, "rev-vdW-DF2": 0.87, "RPBE": 1.35, "ωB97M-V on a cluster": 1.04}, {"member": "to *NH (a back bond)", "note": "Its own record lists a doubt. The bond may stay as a dative one, so this is an addition across it.", "r²SCAN+rVV10": 0.85, "CCSD(T) on a cluster": 1.21, "HSE06-D3(BJ)": 1.06, "rev-vdW-DF2": 0.88, "RPBE": 1.48, "ωB97M-V on a cluster": 1.08}], "agreement": {"margin": 0.03, "all methods but CCSD(T) on a cluster and RPBE and ωB97M-V on a cluster": {"on_each_member's_sign": {"agree": 2, "disagree": 0}, "on_each_pair's_order": {"agree": 0, "disagree": 0, "too_close_to_tell": 1}}, "all methods": {"on_each_member's_sign": {"agree": 2, "disagree": 0}, "on_each_pair's_order": {"agree": 0, "disagree": 0, "too_close_to_tell": 1}}, "HSE06-D3(BJ) against r²SCAN+rVV10": {"on_each_member's_sign": {"agree": 2, "disagree": 0}, "on_each_pair's_order": {"agree": 0, "disagree": 0, "too_close_to_tell": 1}, "mean_difference": 0.2, "mean_absolute_difference_as_percent_of_the_mean_size": 23.7, "mean_absolute_difference_in_changes_between_members_as_percent_of_their_mean_size": null}, "rev-vdW-DF2 against r²SCAN+rVV10": {"on_each_member's_sign": {"agree": 2, "disagree": 0}, "on_each_pair's_order": {"agree": 0, "disagree": 0, "too_close_to_tell": 1}, "mean_difference": 0.03, "mean_absolute_difference_as_percent_of_the_mean_size": 3.6, "mean_absolute_difference_in_changes_between_members_as_percent_of_their_mean_size": null}, "CCSD(T) on a cluster against r²SCAN+rVV10": {"on_each_member's_sign": {"agree": 2, "disagree": 0}, "on_each_pair's_order": {"agree": 0, "disagree": 0, "too_close_to_tell": 1}, "mean_difference": 0.34, "mean_absolute_difference_as_percent_of_the_mean_size": 40.2, "mean_absolute_difference_in_changes_between_members_as_percent_of_their_mean_size": null}, "RPBE against r²SCAN+rVV10": {"on_each_member's_sign": {"agree": 2, "disagree": 0}, "on_each_pair's_order": {"agree": 0, "disagree": 0, "too_close_to_tell": 1}, "mean_difference": 0.57, "mean_absolute_difference_as_percent_of_the_mean_size": 67.5, "mean_absolute_difference_in_changes_between_members_as_percent_of_their_mean_size": null}, "ωB97M-V on a cluster against r²SCAN+rVV10": {"on_each_member's_sign": {"agree": 2, "disagree": 0}, "on_each_pair's_order": {"agree": 0, "disagree": 0, "too_close_to_tell": 1}, "mean_difference": 0.215, "mean_absolute_difference_as_percent_of_the_mean_size": 25.4, "mean_absolute_difference_in_changes_between_members_as_percent_of_their_mean_size": null}}}, {"quantity": "the adsorption energy, in eV", "methods_and_checks": ["Plane-wave PAW DFT on slabs in VASP 6.6.1, with no zero-point terms. A learned potential proposed the structures, r²SCAN+rVV10 converged them, and any other method is a single point on those. Where 17 saddles from the same search were set against experiments, mostly for small molecules on silicon and metals, r²SCAN+rVV10's energy from the gas was off by 0.38 eV on average (70% of their mean size), and too low in 16. Against seven measured activation energies of eliminations from silanes, halodisilanes and germanes in the gas, r²SCAN+rVV10 with zero-point terms was off by 0.18 eV on average (8%), and missed our mark on the changes between like reactions (0.28 eV off, or about 100% of their mean size). On those molecules ωB97M-V (7%) and CCSD(T) (5%) met our marks. The highest step of one atom's removal didn't predict the measured activation energies of eight whole etches of Si and SiO₂, and missed our mark. Three of those, all by halogens or their atoms, had a stage for which no path to a stable product was found, and the other five were off by 0.8 eV on average (about 80%). These checks, and any counts of repeated searches, are from calculations in our DFT code, another code. The quickest 26 of 28 steps that were searched afresh in both codes had the same sort of outcome, though in one a search found only a part of the path. Their r²SCAN+rVV10 barriers and other energies differed by a mean 0.018 eV (under 2%), and by at most 0.05 eV but for two reaction energies (0.13 and 0.28 eV), whose searches probably found different products. The other 2 weren't compared. RPBE has no dispersion term, so can put a state that dispersion binds, as it does a large adsorbed molecule, far too high. The methods' agreement is therefore also counted without it. A value “on a cluster” is a hybrid's on the slab, corrected to the named method on a cluster that is cut from it, and so isn't independent of that hybrid's."], "members": [{"member": "to *N (a back bond)", "note": "Its own record lists a doubt.", "r²SCAN+rVV10": -0.39, "HSE06-D3(BJ)": -0.32, "rev-vdW-DF2": -0.32, "RPBE": -0.02}, {"member": "to *NH (a back bond)", "note": "Its own record lists a doubt. The bond may stay as a dative one, so this is an addition across it.", "r²SCAN+rVV10": -0.39, "HSE06-D3(BJ)": -0.31, "rev-vdW-DF2": -0.32, "RPBE": -0.02}], "agreement": {"margin": 0.03, "all methods but RPBE": {"on_each_member's_sign": {"agree": 2, "disagree": 0}, "on_each_pair's_order": {"agree": 0, "disagree": 0, "too_close_to_tell": 1}}, "all methods": {"on_each_member's_sign": {"agree": 0, "disagree": 0, "too_close_to_tell": 2}, "on_each_pair's_order": {"agree": 0, "disagree": 0, "too_close_to_tell": 1}}, "HSE06-D3(BJ) against r²SCAN+rVV10": {"on_each_member's_sign": {"agree": 2, "disagree": 0}, "on_each_pair's_order": {"agree": 0, "disagree": 0, "too_close_to_tell": 1}, "mean_difference": 0.075, "mean_absolute_difference_as_percent_of_the_mean_size": 19.2, "mean_absolute_difference_in_changes_between_members_as_percent_of_their_mean_size": null}, "rev-vdW-DF2 against r²SCAN+rVV10": {"on_each_member's_sign": {"agree": 2, "disagree": 0}, "on_each_pair's_order": {"agree": 0, "disagree": 0, "too_close_to_tell": 1}, "mean_difference": 0.07, "mean_absolute_difference_as_percent_of_the_mean_size": 17.9, "mean_absolute_difference_in_changes_between_members_as_percent_of_their_mean_size": null}, "RPBE against r²SCAN+rVV10": {"on_each_member's_sign": {"agree": 0, "disagree": 0, "too_close_to_tell": 2}, "on_each_pair's_order": {"agree": 0, "disagree": 0, "too_close_to_tell": 1}, "mean_difference": 0.37, "mean_absolute_difference_as_percent_of_the_mean_size": 94.9, "mean_absolute_difference_in_changes_between_members_as_percent_of_their_mean_size": null}}}, {"quantity": "the reaction energy, in eV", "methods_and_checks": ["Plane-wave PAW DFT on slabs in VASP 6.6.1, with no zero-point terms. A learned potential proposed the structures, r²SCAN+rVV10 converged them, and any other method is a single point on those. Where 17 saddles from the same search were set against experiments, mostly for small molecules on silicon and metals, r²SCAN+rVV10's energy from the gas was off by 0.38 eV on average (70% of their mean size), and too low in 16. Against seven measured activation energies of eliminations from silanes, halodisilanes and germanes in the gas, r²SCAN+rVV10 with zero-point terms was off by 0.18 eV on average (8%), and missed our mark on the changes between like reactions (0.28 eV off, or about 100% of their mean size). On those molecules ωB97M-V (7%) and CCSD(T) (5%) met our marks. The highest step of one atom's removal didn't predict the measured activation energies of eight whole etches of Si and SiO₂, and missed our mark. Three of those, all by halogens or their atoms, had a stage for which no path to a stable product was found, and the other five were off by 0.8 eV on average (about 80%). These checks, and any counts of repeated searches, are from calculations in our DFT code, another code. The quickest 26 of 28 steps that were searched afresh in both codes had the same sort of outcome, though in one a search found only a part of the path. Their r²SCAN+rVV10 barriers and other energies differed by a mean 0.018 eV (under 2%), and by at most 0.05 eV but for two reaction energies (0.13 and 0.28 eV), whose searches probably found different products. The other 2 weren't compared. RPBE has no dispersion term, so can put a state that dispersion binds, as it does a large adsorbed molecule, far too high. The methods' agreement is therefore also counted without it. A value “on a cluster” is a hybrid's on the slab, corrected to the named method on a cluster that is cut from it, and so isn't independent of that hybrid's."], "members": [{"member": "to *N (a back bond)", "note": "Its own record lists a doubt. It's to the lowest product found, which is at another bond or site than the path. The path's own is +0.01 eV in r²SCAN+rVV10. ", "r²SCAN+rVV10": -0.34, "HSE06-D3(BJ)": -0.14, "rev-vdW-DF2": -0.18, "RPBE": 0.08}, {"member": "to *NH (a back bond)", "note": "Its own record lists a doubt. The bond may stay as a dative one, so this is an addition across it.", "r²SCAN+rVV10": 0.14, "CCSD(T) on a cluster": 0.34, "HSE06-D3(BJ)": 0.32, "rev-vdW-DF2": 0.23, "RPBE": 0.77, "ωB97M-V on a cluster": 0.28}], "agreement": {"margin": 0.03, "all methods but RPBE and CCSD(T) on a cluster and ωB97M-V on a cluster": {"on_each_member's_sign": {"agree": 2, "disagree": 0}, "on_each_pair's_order": {"agree": 1, "disagree": 0}}, "all methods": {"on_each_member's_sign": {"agree": 1, "disagree": 1}, "on_each_pair's_order": {"agree": 1, "disagree": 0}}, "HSE06-D3(BJ) against r²SCAN+rVV10": {"on_each_member's_sign": {"agree": 2, "disagree": 0}, "on_each_pair's_order": {"agree": 1, "disagree": 0}, "mean_difference": 0.19, "mean_absolute_difference_as_percent_of_the_mean_size": 79.2, "mean_absolute_difference_in_changes_between_members_as_percent_of_their_mean_size": 4.2}, "rev-vdW-DF2 against r²SCAN+rVV10": {"on_each_member's_sign": {"agree": 2, "disagree": 0}, "on_each_pair's_order": {"agree": 1, "disagree": 0}, "mean_difference": 0.125, "mean_absolute_difference_as_percent_of_the_mean_size": 52.1, "mean_absolute_difference_in_changes_between_members_as_percent_of_their_mean_size": 14.6}, "RPBE against r²SCAN+rVV10": {"on_each_member's_sign": {"agree": 1, "disagree": 1}, "on_each_pair's_order": {"agree": 1, "disagree": 0}, "mean_difference": 0.525, "mean_absolute_difference_as_percent_of_the_mean_size": 218.7, "mean_absolute_difference_in_changes_between_members_as_percent_of_their_mean_size": 43.7}}}]}